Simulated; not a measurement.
{"formula": "Tl2PbCl8", "space_group": "C2/m", "property": "relaxed structure and formation energy", "method": {"name": "r²SCAN+rVV10", "program": "dft", "known_error": "On crystals of molecules or chains in our tests, it missed measured formation enthalpies by 0.07 eV per atom and volumes by 3% on average. Its competing phases and elements may have used any of our builds. Put on one zero, their energies agreed within 0.13 meV per atom in nine of ten, but about one magnetic run in fifty ended in another state."}, "notes": ["The values with spin–orbit coupling rest on a further run, with no atom moved. All the others leave it out. In our tests on four compounds of Pb, formation energies lay 0.12 eV per atom below measured enthalpies on average without the coupling, and 0.03 below with it.", "The hull is built from a list of measured and predicted phases of these elements, in the same method. Most of those were relaxed by a learned potential and then loosely by DFT, which in a few left the potential's cell as it was.", "Without spin–orbit coupling, which lowers free atoms of Tl, Pb, Bi and Po, the cohesive energy is too high.", "A label such as Cl1 counts that element's sites, in the structure's order.", "The formation energy is relative to hcp Tl, fcc Pb and Cl₂ molecules.", "The gap of a halide in r²SCAN+rVV10 is typically 25 to 35% too narrow, by our tests."], "caution": "Some of these results are doubtful; see the notes after them.", "values": {"formation_energy_eV_per_atom": -1.011, "energy_above_hull_meV_per_atom": 71, "cohesive_energy_eV_per_atom": 2.67, "band_gap_eV": 2.13, "gap_is_direct": false, "least_direct_gap_eV": 2.38, "density_g_per_cm3": 4.78, "volume_Å3_per_atom": 28.41, "magnetic_order": "none", "formation_energy_with_spin_orbit_eV_per_atom": -0.969, "band_gap_with_spin_orbit_eV": 2.12, "least_direct_gap_with_spin_orbit_eV": 2.37, "dimensions_of_bonding": 1, "is_polar": false, "nearest_neighbours_Å": {"Tl–Cl": 2.38, "Pb–Cl": 2.86}, "neighbours": {"Tl": "4 Cl (1 at 2.38, 2 at 2.48 and 1 at 2.56 Å) [TlCl₄, with angles of 90, 96, 101 and 131°]", "Pb": "6 Cl (2 at 2.86 and 4 at 2.97 Å) [PbCl₆ octahedron, angles 72 to 108°]", "Cl1": "1 Tl at 2.56 Å and 1 Pb at 2.86 Å (Tl–Cl–Pb 142°)", "Cl2": "1 Tl at 2.38 Å", "Cl3": "1 Tl at 2.48 Å and 1 Pb at 2.97 Å (Tl–Cl–Pb 98°)"}, "lowest_mixture_of_other_formulas": [{"formula": "TlCl3", "space_group": "C2/m", "share_of_atoms": 0.727, "formation_energy_eV_per_atom": -0.939, "structure_is_from": "the Materials Project"}, {"formula": "PbCl2", "space_group": "Pnma", "share_of_atoms": 0.273, "formation_energy_eV_per_atom": -1.464, "structure_is_from": "the Materials Project"}], "energy_above_that_mixture_meV_per_atom": 71}, "structure": {"cell": {"a": 13.835, "b": 6.982, "c": 6.715, "beta": 105.5}, "sites": [["Tl", "4i", 0.2366, 0, 0.733], ["Pb", "2a", 0, 0, 0], ["Cl", "4i", 0.1774, 0, 0.3374], ["Cl", "4i", 0.4107, 0, 0.7531], ["Cl", "8j", 0.1264, 0.2513, 0.8151]], "relaxed_in": "r²SCAN+rVV10", "before_relaxation": {"source": "a calculated one from the Alexandria database", "space_group": "C2/m", "cell": {"a": 13.741, "b": 8.7, "c": 6.93, "beta": 102.19}, "sites": [["Tl", "4i", 0.2102, 0, 0.6822], ["Pb", "2a", 0, 0, 0], ["Cl", "4i", 0.1801, 0, 0.3088], ["Cl", "4i", 0.3877, 0, 0.7876], ["Cl", "8j", 0.108, 0.2117, 0.7848]]}}, "notes_on_the_results": {"notes": ["DFT reaches this structure both by itself and after a learned potential has taken the relaxation's first steps. No distortion of lower symmetry was looked for, except any that an order of spins or orbitals brings, so the crystal may be unstable against one.", "The crystal's relaxation moved far from the starting structure.", "Through its 4 Cl, Tl shares an edge with 1 Pb, and a corner with 1 Pb. Through its 6 Cl, Pb shares edges with 2 Tl, and corners with 2 Tl.", "The strongest bonds, judged by their lengths, form chains, and the shortest contact between those is Cl–Cl at 3.38 Å.", "Another structure of this formula, one from Alexandria in space group C2/c, lies 7 meV per atom below the crystal. That structure has a formation energy of −1.018 eV per atom and 28.2 Å³ per atom, and is listed with 22 atoms in its primitive cell. On its own mesh of k-points, that structure's gap is 2.2 eV in r²SCAN+rVV10.", "No moments survive from a start with parallel spins.", "The band gap is indirect, from a point near k = (1, 0.28, −0.43) to a point near k = (0, 0, 0.23). The least direct gap lies at a point near k = (0, 0, 0.2). Here k is in the reciprocal axes of the conventional cell."]}, "run_times": {"relaxation_and_ground_state": ["The learned potential PET-MAD, first guess at the structure, which DFT may not use (11 atoms): 13 s on 4 vCPUs (AMD EPYC).", "r²SCAN+rVV10 single point, 3 runs (11 atoms): from 8 s (24 k-points) to 19 s (24 k-points, spin-polarised) on 4 vCPUs (Intel Xeon), summing to 46 s.", "r²SCAN+rVV10 relaxation, 2 runs (11 atoms): 8 s (30 k-points, 8 steps) and 13 s (135 k-points, 2 steps) on 16 vCPUs (Intel Xeon).", "r²SCAN+rVV10 relaxation, 2 runs (11 atoms): 11 s (24 k-points, 2 steps) and 26 s (18 k-points, 9 steps) on 4 vCPUs (Intel Xeon).", "r²SCAN+rVV10 single point with band energies, 3 runs (11 atoms, 48 k-points): from 10 s (bands at 43 k-points) to 11 s (bands at 39 k-points) on 16 vCPUs (Intel Xeon), summing to 32 s.", "r²SCAN+rVV10+SOC single point with band energies (11 atoms, 24 k-points, bands at 13 k-points): 8 s on 16 vCPUs (Intel Xeon).", "Together these used 23 vCPU-minutes."]}}